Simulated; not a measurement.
{"formula": "InNpSnCl6", "space_group": "P-31c", "property": "magnetic ordering temperature, exchange couplings and magnons", "method": {"name": "r²SCAN+U (U = 1 eV on Np) fit to collinear orders' energies, with a classical Monte Carlo", "program": "The DFT code and UppASD 6.0.2", "known_error": "Our tests had too few crystals with such spins to give its error."}, "notes": ["These values belong to the calculated collinear order, which may well not be the real one, and another order would have others.", "The couplings are from the energies of collinear orders, with the relaxed crystal held. 9 runs were made, in cells of up to 36 atoms. The k-meshes have 9 to 18 points.", "The Curie–Weiss temperature is much rougher than an ordering temperature, and can have the wrong sign where couplings compete.", "With the same couplings, quantum spins S would have mean-field and Curie–Weiss temperatures (S + 1)/S times as large as these classical ones.", "With a U the couplings and magnons may still be too strong. Classical spins order too low, which can hide that in the temperature.", "The remaining notes are on the crystal's structure and ground state.", "The ground state's moments on neptunium are the spins alone, without the orbital moments that spin–orbit coupling brings. The real moments on neptunium, and their order, may be quite different, or they may vanish.", "r²SCAN+U can choose the wrong magnetic order, or give one to a crystal that really has none."], "caution": "Some of these results are doubtful; see the notes after them.", "values": {"curie_temperature_K": null}, "structure": {"cell": {"a": 7.415, "c": 12.934}, "sites": [["In", "2b", 0, 0, 0], ["Np", "2c", "1/3", "2/3", 0.25], ["Sn", "2d", "2/3", "1/3", 0.25], ["Cl", "12i", 0.0077, 0.3667, 0.1339]], "relaxed_in": "r²SCAN+U (U = 1 eV on Np)", "starting_structure": "a calculated one from the Alexandria database"}, "ground_state": {"method": "r²SCAN+U", "program": "dft", "energy_above_hull_meV_per_atom": 91, "magnetic_order": "ferromagnetic", "kind_of_order_is_decided_in_this_method": false}, "notes_on_the_results": {"notes": ["The fit is too poor for any of the figures below to be given as a value. Such a misfit comes from couplings of more than two spins, from orbitals that are filled differently in different orders, or from longer couplings than could be fitted.", "They are fitted to E = −Σ J e·e over pairs of unit vectors, so a positive J favours parallel spins. There are 2 couplings, out to 7.8 Å, which take in those of longer bonds. Of the couplings, 1 is too small to tell from none, and taken as none. The fit misses the energies by 0.01 meV per spin, where those energies span 0.07 meV per spin. The spins are Np 4.0 μB, by the orders' net moments. Spin–orbit coupling is left out, and the functional describes the f moments of Np badly, so what follows may be far from the truth.", "The chief couplings in meV, each with the first atom's number of such neighbours: Np–Np +0.01 (6 at 7.42 Å).", "All of one atom's couplings add up to: Np +0.07 meV.", "In the model this order is stable against every small turn, so no spiral, canting or other order lies lower.", "In a classical Monte Carlo (UppASD) it orders at 0.14 K, against 0.28 K in mean field. In one direction its order has next to no stiffness, since its layers or chains are hardly coupled or since couplings cancel, and a lone layer or chain of such spins never quite orders. So the Monte Carlo's figure is only an estimate: the temperature at which the order spreads across the finite sample that was simulated, or across one of its layers. Whether and where the real crystal orders would depend on its anisotropy and on quantum fluctuations, which are left out. The Curie–Weiss temperature is +0.28 K for these classical spins.", "Magnons, by UppASD's linear spin-wave theory without anisotropy: their band is 0.06 meV wide, and some spins twist almost freely, at least in one direction, so no stiffness is given for the long waves.", "The remaining notes are on the crystal's structure and ground state.", "The magnetic order is undecided, since the lowest states are too close to rank with confidence. The spins lie 7.4 Å or more apart and hardly couple, so they would be paramagnetic at all but the lowest temperatures.", "The gap depends on the order: in r²SCAN+U and on the same k-points, another state, with opposed spins and no net moment, has a gap that is 0.12 eV wider."]}, "run_times": {"this_property": ["r²SCAN+U single point, 2 runs (18 atoms, 18 k-points, spin-polarised): 1.8 to 2.2 min each on 4 vCPUs (Intel Xeon).", "r²SCAN+U single point, 7 runs (36 atoms, spin-polarised): from 31 s (9 k-points) to 90 s (12 k-points) on 16 vCPUs, summing to 6.9 min.", "UppASD, classical Heisenberg Monte Carlo temperature scan with the model's ground state and spin waves (2 spins and 6 couplings per cell, supercells of some thousands of spins): 24 s on 16 vCPUs (Intel Xeon).", "Together these used 2.2 vCPU-hours."]}}